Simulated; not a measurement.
{"what": "The passage of one Li atom through monolayer h-BN with a four-atom hole (one N and its three neighbours) whose 6 rim atoms are replaced by O.", "series": ["Metals through monolayer h-BN with a four-atom hole (one N and its three neighbours) whose 6 rim atoms are replaced by O (the metal changes)", "Li through openings in monolayer h-BN (the opening changes)"], "method": "Plane-wave PAW DFT in our DFT code, with a smooth cutoff about 540 eV, Gaussian smearing of 0.01 eV, a dipole correction and a search for lower electronic states at each minimum and top. Structures, and every value that names no other method, are from r²SCAN+rVV10 on Γ alone, at its own lattice constant. The values of HSE06+rVV10, rev-vdW-DF2, RPBE are single points at those structures, and not their own minima or saddles. HSE06's rVV10 has our DFT code's own fitted damping. RPBE has no dispersion. VASP 6.6.1 repeated r²SCAN+rVV10's single points with its own PAW datasets, at 600 eV. The periodic cell is neutral, with one guest, and the sheet free-standing, with no substrate, metal film or field. Energies are static, with no zero-point or thermal terms, and with collinear spin and no spin–orbit coupling.", "search": "The learned potential PET-MAD-S 1.6 proposed the structures: it dropped the atom on up to ten spots of each face (or of one, where they're alike) and put it at 16 random places in the sheet, all within 3.1 Å of the defect's middle. The minima and tops given here were then relaxed in r²SCAN+rVV10, with every atom free and the cell fixed, the tops by a climbing elastic band. The atom was also dropped into the widest channel in r²SCAN+rVV10 itself. The path is the lowest over all those hops, which may be joined through copies by symmetry. Hops that looked far lower than the highest weren't climbed. No path was tried on which the atom stays behind in place of one of the sheet's, so a lower route may exist.", "lab_check": "The barriers are unchecked, as we found no measured one for a metal's passage through a known opening. Against related measurements, mostly on supported sheets or bulk crystals, r²SCAN+rVV10 missed two of our marks. Taking a top under the free atom's energy plus 0.3 eV as passable, it gave 4 of 5 reported outcomes (3 of them inferred with DFT's help), but not the only one that was blocked, Au at bilayer silica. For K on graphene it gave a binding 46% (0.46 eV) stronger, and a height just over 7% lower, than those on graphite, against marks of 25% and 7%. It met our marks on 6 bond lengths in graphene's holes (1.2% off on average; 4 are EXAFS fits of N-doped carbon powders) and on adatoms' sites and magnetism (5 of 6 right, but not Co's site).", "known_errors": "The search can miss a lower path or minimum. A second one, with other random starts and twice the effort, moved 5 of 58 random cases' barriers by over 0.1 eV: one down by 0.4 eV (53%), and four up by 8 to 14%. Another learned potential led DFT to a barrier over 0.1 eV lower in 2 of 27 (by 4 to 5%), and to such a deeper minimum in 1 of 28 (by 7% of its binding). Cells about twice as large moved 10 barriers by 0.05 eV on average (1.5% of their mean, but 45% of the smallest), and their binding energies by up to 7%, though the cases that depend most on the k-mesh weren't among them. In 4 cases VASP, on the same structures, differed by up to 0.02 eV in the barrier (at most 8%) and up to 0.13 eV in the binding energy (29% of that one).", "definitions": "A minimum counts if the guest has pulled none of the sheet's atoms from its place and lies within 3.9 Å of the defect's axis, or else only where no other was found. A landing is the lowest such one that an atom dropped from that side relaxed into, which can lie within the sheet, or at which the proposed paths stopped at over 0.5 Å from the middle on that side, if the way from there has the same top. A barrier is the path's top over that landing, so it leaves out the energy to get away again afterwards. The binding energy is the free atom's and the empty sheet's, less that of the deepest minimum that counts, which needn't lie on the path. A height is over the sheet's middle plane, as that lies about the atom. The solid metal is bcc Li.", "empty_sheet": {"cell": "B33O6N29", "unstrained_lattice_constant_A": 2.499, "faces_are_alike": true, "widest_straight_channel_radius_to_the_nuclei_A": 2.56, "buckling_A": 0.01, "cell_moment_muB": {"r²SCAN+rVV10": 0.0, "HSE06+rVV10": 0.0, "rev-vdW-DF2": 0.0, "RPBE": 0.0, "r²SCAN+rVV10 in VASP": 0.0}, "highest_filled_and_lowest_empty_level_from_the_upper_vacuum_eV": {"r²SCAN+rVV10": [-6.24, -0.85], "HSE06+rVV10": [-6.8, -1.04]}, "about": "This is the lowest form that was found from starts near the plain cut. One whose atoms have hopped to other sites could be lower.", "largest_move_as_the_opening_relaxed_A": 0.1}, "free_atom_moment_muB": {"r²SCAN+rVV10": 1.0, "HSE06+rVV10": 1.0, "rev-vdW-DF2": 1.0, "RPBE": 1.0, "r²SCAN+rVV10 in VASP": 1.0}, "outcome": "From above the atom relaxes as far as it does from below, so no barrier was found on the way in. What holds it back is the depth of its minimum. In r²SCAN+rVV10 the opening holds the atom 0.8 eV more tightly than the perfect sheet does, so getting away costs more than passing.", "energies": {"barrier_from_above_eV": {"r²SCAN+rVV10": 0.0}, "binding_energy_eV": {"r²SCAN+rVV10": 0.98, "HSE06+rVV10": 0.98, "rev-vdW-DF2": 1.21, "RPBE": 0.7, "r²SCAN+rVV10 in VASP": 1.01}, "deepest_minimum_over_the_solid_metal_eV": {"r²SCAN+rVV10": 0.64}, "deepest_minimum_over_an_adatom_on_the_perfect_sheet_eV": {"r²SCAN+rVV10": -0.83, "HSE06+rVV10": -0.84, "rev-vdW-DF2": -1.04, "RPBE": -0.76}}, "agreement": {"binding_energy": "The 4 functionals span 0.51 eV (52% of r²SCAN+rVV10's value), and agree on the sign."}, "landing_from_above": {"height_A": -0.01, "nearest_neighbours_A": {"O": [1.97, 1.98]}, "guest_hirshfeld_moment_muB": 0.22, "guest_bader_charge_e": 0.91, "largest_move_of_a_sheet_atom_A": 0.04, "cell_moment_muB": {"r²SCAN+rVV10": 1.0, "HSE06+rVV10": 1.0, "rev-vdW-DF2": 0.0, "RPBE": 0.0, "r²SCAN+rVV10 in VASP": 1.0}, "highest_filled_and_lowest_empty_level_from_the_upper_vacuum_eV": {"r²SCAN+rVV10": [-1.95, -1.53], "HSE06+rVV10": [-1.92, -1.61]}}, "structures": {"about": "Cartesian positions in Å, from r²SCAN+rVV10, of the guest and of 24 of the sheet's atoms about its way.", "cell": [[14.996, 0.0, 0.0], [-7.498, 12.987, 0.0], [0.0, 0.0, 14.0]], "empty": ["B -2.44 2.88 0.00", "O -1.20 2.26 0.00", "B 1.28 -3.55 0.00", "N 2.50 -4.32 0.00", "O 1.35 -2.17 0.00", "O 2.56 -0.09 0.00", "B 0.00 2.93 0.00", "O 1.20 2.26 0.00", "N 0.00 4.36 0.00", "B 3.76 -3.62 0.00", "B 2.53 -1.46 0.00", "N 3.78 -2.18 0.00", "B 3.71 0.67 0.00", "B 2.44 2.88 0.00", "N 3.68 2.13 0.00", "N -2.50 -4.32 0.00", "N -3.78 -2.18 0.00", "B -3.71 0.67 0.00", "O -2.56 -0.09 0.00", "N -3.68 2.13 0.00", "B -1.28 -3.55 0.00", "N 0.00 -4.25 0.00", "B -2.53 -1.46 0.00", "O -1.35 -2.17 0.00"], "landing_from_above": ["Li 0.00 -0.71 -0.01", "B -2.44 2.88 0.00", "O -1.20 2.25 0.00", "B 1.28 -3.56 0.00", "N 2.50 -4.32 0.00", "O 1.35 -2.15 0.00", "O 2.54 -0.10 0.00", "B 0.00 2.93 0.00", "O 1.20 2.25 0.00", "N 0.00 4.36 0.00", "B 3.77 -3.62 0.00", "B 2.57 -1.47 0.00", "N 3.79 -2.19 0.00", "B 3.72 0.68 0.00", "B 2.44 2.88 0.00", "N 3.68 2.13 0.00", "N -2.50 -4.32 0.00", "N -3.79 -2.19 0.00", "B -3.72 0.68 0.00", "O -2.54 -0.10 0.00", "N -3.68 2.13 0.00", "B -1.28 -3.56 0.00", "N 0.00 -4.25 0.00", "B -2.57 -1.47 0.00", "O -1.35 -2.15 0.00"]}, "run_times": ["relaxation with r²SCAN+rVV10 in our DFT code (2 atoms): 4 s on 8 vCPUs (AMD EPYC).", "starting structures, relaxed by the learned potential PET-MAD-S 1.6 (68 atoms): 58 s on 4 vCPUs (AMD EPYC).", "r²SCAN+rVV10 relaxations in our DFT code, with searches for lower electronic states, 9 runs (68 to 69 atoms): 30 to 119 s each on 16 vCPUs (AMD EPYC).", "a search for resting places and paths, by the learned potential PET-MAD-S 1.6 (69 atoms): 78 s on 8 vCPUs (Intel Xeon).", "single points in our DFT code, with searches for lower electronic states, by r²SCAN+rVV10, rev-vdW-DF2, RPBE, 3 runs (1 to 69 atoms): 61 to 180 s each on 16 vCPUs (AMD EPYC).", "HSE06+rVV10 single point in our DFT code, started from r²SCAN+rVV10's, with searches for lower electronic states (69 atoms): 449 s on 16 vCPUs (AMD EPYC 9755).", "HSE06+rVV10 single point in our DFT code, started from r²SCAN+rVV10's, with searches for lower electronic states (1 atoms): 17 s on one H200.", "HSE06+rVV10 single point in our DFT code, started from r²SCAN+rVV10's, with searches for lower electronic states (68 atoms): 20 s on one H100.", "r²SCAN+rVV10 relaxation of the solid metal in our DFT code (1 atoms): 17 s on 8 vCPUs (AMD EPYC)."]}